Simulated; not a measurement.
{"formula": "Tl3VSe4", "space_group": "I-43m", "property": "electronic permittivity and Born charges", "method": {"name": "HSE06 perturbation theory, with the ions held, on the structure from r²SCAN+rVV10", "program": "dft", "known_error": "In our tests of HSE06 on 19 crystals without moments, the electronic permittivity was typically 2% from the measured one, and at worst 35% too low."}, "notes": ["The indices and the reflectance, at normal incidence, hold well below the gap and above the vibrations, and the polarisability is by Clausius and Mossotti's relation.", "Tensors have x along a and y in the plane of a and b, and a Born tensor is that of the atom at its site's listed position, with a row for each direction of the field.", "The structure's stability wasn't tested in HSE06.", "The values leave out spin–orbit coupling.", "The remaining notes are on the crystal's structure and ground state.", "The gap in r²SCAN+rVV10 is typically 20 to 30% too narrow, by our tests."], "structure": {"cell": {"a": 7.729}, "sites": [["Tl", "6b", 0, 0.5, 0.5], ["V", "2a", 0, 0, 0], ["Se", "8c", 0.1703, 0.1703, 0.1703]], "relaxed_in": "r²SCAN+rVV10", "starting_structure": "a calculated one from the Materials Project"}, "values": {"electronic_permittivity": 8.28, "refractive_index": 2.88, "principal_refractive_indices": [2.877, 2.877, 2.877], "birefringence": 0.0, "reflectance_below_the_gap": 0.234, "electronic_polarisability_Å3_per_formula_unit": 39.0, "electronic_permittivity_tensor": [[8.28, 0, 0], [0, 8.28, 0], [0, 0, 8.28]], "born_charges_e": [{"site": "Tl", "mean": 2.23, "tensor": [[4.05, 0, 0], [0, 1.32, 0], [0, 0, 1.32]]}, {"site": "V", "mean": 1.4}, {"site": "Se", "mean": -2.02, "tensor": [[-2.02, -0.79, -0.79], [-0.79, -2.02, -0.79], [-0.79, -0.79, -2.02]]}]}, "ground_state": {"method": "r²SCAN+rVV10", "program": "dft", "energy_above_hull_meV_per_atom": 0, "magnetic_order": "none"}, "run_times": {"this_property": ["HSE06 single point (8 atoms, 3×3×3 k-mesh): 13 s on 16 vCPUs (AMD EPYC).", "HSE06 DFPT permittivity and Born charges with their ground state (8 atoms, 3×3×3 k-mesh, 6×6×6 k-mesh for the field's response in a reduced basis, 8×8×8 k-mesh for the sum of the electric susceptibility, 2×2×2 k-mesh for the exact exchange in that response): 8.9 min on 16 vCPUs (AMD EPYC).", "Together these used 2.4 vCPU-hours."]}}